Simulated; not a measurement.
{"formula": "Sr2Au2BiAs", "space_group": "P-6m2", "property": "band gap", "method": {"name": "HSE06, without phonons or spin–orbit coupling, but for the values that name the coupling", "program": "dft", "known_error": "In our tests HSE06 closed several narrow gaps, of up to 0.3 eV, and an optical one of 0.75 eV. A zero can also be false where the real crystal has a lower symmetry."}, "caution": "The crystal's structure or ground state is in some doubt; see the notes after the results.", "values": {"band_gap_eV": 0.0, "band_gap_with_spin_orbit_eV": 0.0}, "structure": {"cell": {"a": 4.672, "c": 8.553}, "sites": [["Sr", "2g", 0, 0, 0.2364], ["Au", "1c", "1/3", "2/3", 0], ["Au", "1f", "2/3", "1/3", 0.5], ["Bi", "1d", "1/3", "2/3", 0.5], ["As", "1e", "2/3", "1/3", 0]], "relaxed_in": "r²SCAN+rVV10", "starting_structure": "a calculated one from the Open Quantum Materials Database"}, "ground_state": {"method": "r²SCAN+rVV10", "program": "dft", "energy_above_hull_meV_per_atom": 42, "band_gap_eV": 0.0, "band_gap_with_spin_orbit_eV": 0.0, "magnetic_order": "none"}, "notes_on_the_results": {"notes": ["The bands touch, cross or nearly do, so any gap is under 0.05 eV.", "The band edges aren't followed once the gap has closed, so how far the bands overlap or have crossed is unknown.", "When HSE06 is made self-consistent with spin–orbit coupling, any gap is still under 0.05 eV.", "The remaining notes are on the crystal's structure and ground state.", "The ground state's bands, in r²SCAN+rVV10, touch or overlap only slightly, and that functional can close a real gap.", "Spin–orbit coupling takes the ground state's density of states at the Fermi level from 0.05 to 0.09 per eV per atom."]}, "run_times": {"this_property": ["HSE06 single point with band energies, 3 runs (6 atoms, 144 k-points): from 38 s (bands at 2 k-points) to 45 s (bands at 21 k-points) on 16 vCPUs (AMD EPYC), summing to 2.1 min.", "HSE06+SOC single point with band energies (6 atoms, 144 k-points, bands at 3 k-points): 6.0 min on 16 vCPUs (AMD EPYC).", "Together these used 2.2 vCPU-hours."]}}